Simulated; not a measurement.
{"formula": "AgIn2AsS2", "space_group": "I-4m2", "property": "lattice thermal conductivity", "of": {"temperature_K": 600}, "method": {"name": "the phonons' Boltzmann equation with three-phonon, four-phonon and isotope scattering, and wave-like tunnelling between branches, on forces from r²SCAN+rVV10", "program": "The DFT code, phono3py 4.13 and FourPhonon 1.3, with our own scripts for the force constants", "known_error": "In our tests near 300 K, some in PBEsol, crystals that were too anharmonic for this method or had imaginary modes came out at 0.3 to 4 times the measured value."}, "notes": ["The crystal is taken as perfectly ordered, and any mixing of its elements on one kind of site, as in a solid solution, would usually lower the conductivity, and greatly if their masses differ widely.", "Wavevectors q are in the reciprocal axes of the conventional cell.", "The remaining notes are on the crystal's structure and ground state.", "r²SCAN+rVV10 puts Cu's and Ag's filled d levels too high, so such a compound's gap is typically 0.6 to 1.1 eV too narrow, and can close."], "caution": "Some of these results are doubtful; see the notes after them.", "values": {"conductivity_W_per_m_K": null}, "structure": {"cell": {"a": 4.153, "c": 17.762}, "sites": [["Ag", "2a", 0, 0, 0], ["In", "4e", 0, 0, 0.3378], ["As", "2c", 0, 0.5, 0.25], ["S", "4f", 0, 0.5, 0.5826]], "relaxed_in": "r²SCAN+rVV10", "starting_structure": "a calculated one, made by putting other elements into a structure from the Materials Project or the Crystallography Open Database and relaxing it with the learned potential PET-OMat"}, "ground_state": {"method": "r²SCAN+rVV10", "program": "dft", "energy_above_hull_meV_per_atom": 54, "magnetic_order": "none"}, "notes_on_the_results": {"notes": ["The conductivity isn't settled, since in displacements as large as thermal motion's at 600 K the cubic forces are 30.6% of the harmonic ones, and we trust force constants of the lattice at rest only up to 30%. The fitted force constants give no imaginary phonon.", "Its phonons' widths are on average 8.6% of their frequencies, where we trust this perturbation theory only up to 8%. Without four-phonon scattering, whose calculated rates are unsure once they are so high, the mean width would be 4.0%. The solution itself came to 0.64 W/(m K), as a mean over directions. That and the figures below may be far off, and count as no values. In our tests, crystals that were too anharmonic mostly came out at 0.4 to 0.9 times their measured conductivities, but CuI at 4 times. The force constants were fitted to the forces in 156 randomly displaced supercells, without the long-range forces of Born charges, for which the crystal's gap in r²SCAN+rVV10 is too narrow.", "By direction, the solution came to 0.79 W/(m K) in the plane of a and b, and 0.33 along c.", "The heat capacity is 1.60 MJ/(m³ K). In displacements as large as classical thermal motion's, the cubic forces are 31% of the harmonic ones. The strongest bonds set that figure, which says little of a loosely held atom. Over all the modes, most of which carry little heat, the phonons' widths are on average 8.6% of their frequencies, and would be 4.0% without four-phonon scattering. Four-phonon collisions make 50% of the scattering of those that carry the heat.", "Half of the heat is carried by phonons below 49 cm⁻¹, and nine tenths below 120, in a spectrum that reaches 312 and whose widest gap runs from 170 to 202. Half is carried by free paths of over 3.3 nm, in modes that hold 3.1% of the heat capacity. Half is carried by phonons that are faster than 1.5 km/s, and half by those that live longer than 2.2 ps. These medians follow whichever modes still carry the heat, so more scattering can raise them. Those figures are of the mean over directions. In the worst one, half of the heat is carried by modes that hold 0.10% of the heat capacity, and the carriers' velocities have a median component that way of 1.4 km/s, and their lifetimes a median of 6.6 ps. In the best, those are 2.4%, 1.1 km/s and 2.1 ps.", "By frequency, in steps of 20 cm⁻¹ from zero, the shares of the heat are 21, 19, 29, 10, 6, 5, 3 and 3%, with 5% above 160. By branch, counted from the lowest at each wavevector, the first 6 carry 15, 18, 11, 12, 10 and 7%, and the other 12 together 27%.", "These are the 8 modes with the largest shares of the heat on this mesh of 1,734 wavevectors, each with its number of equivalent wavevectors, its frequency, speed and lifetime, and their joint share: branch 1 at q = (1/17, 0, 0), ×4, 6 cm⁻¹, 1.4 km/s, 120 ps, 4.4%; branch 2 at q = (1/17, 0, 0), ×4, 9 cm⁻¹, 2.0 km/s, 47 ps, 3.6%; branch 3 at q = (1/17, 0, 0), ×4, 20 cm⁻¹, 4.0 km/s, 6.1 ps, 1.9%; branch 1 at q = (1/17, 0, 1/3), ×8, 12 cm⁻¹, 1.5 km/s, 17 ps, 1.7%; branch 2 at q = (1/17, 0, 1/3), ×8, 13 cm⁻¹, 1.5 km/s, 16 ps, 1.6%; branch 3 at q = (0, 0, 1/3), ×2, 24 cm⁻¹, 3.7 km/s, 7.6 ps, 1.5%; branch 2 at q = (1/17, 1/17, 0), ×4, 14 cm⁻¹, 2.0 km/s, 18 ps, 1.3%; branch 2 at q = (2/17, 1/17, 0), ×8, 21 cm⁻¹, 1.9 km/s, 11 ps, 1.3%. The modes nearest Γ also stand for the longer waves that the mesh misses, so their shares, and those of the lowest frequencies, depend on the mesh. The four-phonon rates are sampled at random, so the lifetime and share of a mode that is scattered mostly that way can be far off.", "It would be 103% higher without four-phonon scattering, the same with one isotope of each element, and 2% lower by relaxation times, which treat every collision as resisting the flow. The rise without four-phonon scattering is more than those collisions' share suggests, partly since it rests on modes with little other scattering, which are sampled coarsely. Tunnelling between modes gives 23% of it, or 0.15 W/(m K), which is left out of the shares of the heat above. Our own correction for the longest sound waves, which phono3py's mesh samples poorly, gives 6% of the conductivity. In grains of 100 nm, whose walls scatter every phonon, it is 0.58 W/(m K), or 91% as much. Of the heat in those grains, tunnelling aside, half is carried below 50 cm⁻¹ and nine tenths below 123, and the lowest three branches carry 38%. With the bulk crystal's tunnelling, the conductivity within such a grain is 0.72 W/(m K) along a, 0.72 along b and 0.30 along c. Tunnelling isn't calculated again for the mean values without four-phonon scattering, with one isotope of each element and in grains, but is held at 0.15 W/(m K).", "By the fitted force constants, the lowest optical mode at Γ is 34 cm⁻¹, moving the atoms mostly perpendicular to c, with 64% of its kinetic energy on Ag and 20% on In; and the lowest mode of the waves that double the cell, at the zone-boundary point q = (0, 0, 1), is 24 cm⁻¹, moving the atoms mostly perpendicular to c, with 47% of its kinetic energy on Ag, 31% on In, 11% on As and 11% on S. Under 40 cm⁻¹ the fit can be off by tens of cm⁻¹, and can hide a weak instability.", "At 600 K its phonons are strongly damped. Heat then also shifts their frequencies, which is left out, and can change the value by a third or more.", "Its harmonic spectrum, by frozen waves, leaves it unsettled whether any mode is imaginary."]}, "run_times": {"this_property": ["Drawing of randomly displaced supercells: 1 s on 4 vCPUs (AMD EPYC).", "r²SCAN+rVV10 single point, 160 runs: from 10 s (18 atoms, 36 k-points) to 49 s (30 atoms, 4×4×4 k-mesh) on 16 vCPUs (AMD EPYC), summing to 55 min.", "phono3py and FourPhonon, phonon Boltzmann transport with three-phonon scattering and randomly sampled four-phonon processes, after a fit of force constants to given forces (6 atoms, 1,734 three-phonon q-points): 2.7 min on 16 vCPUs (Intel Xeon).", "Together these used 15 vCPU-hours."]}}